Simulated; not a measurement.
{"formula": "Cu2GeS3", "space_group": "Cc", "property": "spontaneous polarisation and its reversal", "method": {"name": "r²SCAN, with a search for a non-polar structure from which the Berry phase could be followed, at 0 K", "program": "The DFT code, with our own scripts for that search", "known_error": "The error of these figures isn't known, since our tests against measurement counted no such run."}, "notes": ["Of six far references that were found, DFT was given only the two that a learned potential, PET-OMat, chose after relaxing each itself. No value here is the potential's.", "The search can miss a real ferroelectric, as in our tests it did NaNO₂, which reverses by turning its groups.", "The remaining notes are on the crystal's structure and ground state.", "r²SCAN puts Cu's and Ag's filled d levels too high, so such a compound's gap is typically 0.6 to 1.1 eV too narrow, and can close."], "caution": "Some of these results are doubtful; see the notes after them.", "structure": {"cell": {"a": 6.423, "b": 11.211, "c": 6.443, "beta": 109.05}, "sites": [["Cu", "4a", 0, 0.0848, 0], ["Cu", "4a", 0.0043, 0.2521, 0.4993], ["Ge", "4a", 0.02, 0.4126, 0.0186], ["S", "4a", 0.3796, 0.0824, 0.1328], ["S", "4a", 0.3807, 0.2471, 0.6259], ["S", "4a", 0.384, 0.4155, 0.1243]], "relaxed_in": "r²SCAN", "starting_structure": "a calculated one from the Materials Project"}, "values": {"spontaneous_polarisation_μC_per_cm2": null, "switching_barrier_upper_bound_meV_per_atom": null, "polar_well_depth_upper_bound_meV_per_atom": null, "ideal_switching_field_upper_bound_MV_per_cm": null}, "ground_state": {"method": "r²SCAN", "program": "dft", "energy_above_hull_meV_per_atom": 9, "magnetic_order": "none"}, "notes_on_the_results": {"notes": ["This run failed a check, so its figures are only in these notes, as calculated, and aren't given as values. The non-polar structure that was found is so distant that, without a firm path to it, it says little of the polar well.", "No polarisation or barrier is given. The reference is a non-polar structure halfway to the reversed crystal, but it has no gap, or one under 0.15 eV, in r²SCAN (whose gaps are usually too narrow). Each atom is taken straight to a nearby place of its kind in the reversed copy, so routes on which a group turns far, and most on which layers slide, aren't tried.", "Relaxed with its symmetry held, the reference has space group C2/c, and came out 274 meV per atom above the crystal.", "With its own axes and origin, it has a = 6.245 Å, b = 12.04 Å, c = 6.145 Å and beta = 96.5°, with Cu at 8f (0.2179, 0.0909, 0.816), Ge at 4e (0, 0.1784, 0.25), S at 4c (0.25, 0.25, 0) and S at 8f (0.2485, 0.0779, 0.4621).", "Another reference, in space group P-1, lies 291 meV per atom above the crystal. It gives no polarisation, since it has no gap, or one under 0.15 eV, in r²SCAN (whose gaps are usually too narrow).", "The search found only far references, which take a large shear, or a shift of over 1.2 Å for some atom or 0.56 Å as a root mean square. A real crystal may well not switch by so long a route."]}, "run_times": {"this_property": ["The learned potential PET-OMat, screening of polarisation-switching paths (12 atoms, 6 paths): 21 s on 4 vCPUs (AMD EPYC).", "r²SCAN relaxation, 4 runs (12 atoms): from 23 s (100 k-points, 18 steps) to 26 s (100 k-points, 16 steps) on 16 vCPUs (AMD EPYC), summing to 96 s.", "r²SCAN single point, 2 runs (12 atoms): 10 s (384 k-points) and 15 s (432 k-points) on 16 vCPUs (AMD EPYC).", "Together these used 34 vCPU-minutes."]}}